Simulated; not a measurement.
{"property": "hyperfine couplings of a paramagnetic defect, as ESR and ENDOR would see them", "host": "bixbyite Y₂O₃", "formula": "Y2O3", "defect": "Ge on a site of Y next to Hf on a site of Y", "symbol": "Ge_Y–Hf_Y", "charge": -1, "spin_S": "1/2", "lies_on": "site 1 of Y's 2 kinds (6 O at a mean 2.28 Å in the crystal) and site 2 of Y's 2 kinds (6 O at a mean 2.28 Å in the crystal)", "method": "Every coupling is calculated by DFT, and not measured, in the plane-wave PAW program VASP 6.6.1 (a patched build), with the tensors as in Szász, Hornos, Marsman and Gali (Phys. Rev. B 88, 075202). Each is under its method's name: the screened hybrid HSE06; DD-PBE0, an unscreened hybrid with a share of 1/ε∞ = 0.267 of exact exchange (with ε∞ from r²SCAN in our DFT code); the meta-GGA r²SCAN; or the GGA PBEsol. With less exact exchange a trapped carrier tends to spread further. The cell has 160 sites, on r²SCAN's lattice from our DFT code, with the Γ point alone, a cutoff of 400 eV and the PAW files Ge_d_GW, Hf_sv, O and Y_sv. The starting structure and the spin came from an earlier search over sites, shapes and spins, in r²SCAN and HSE06 in our DFT code. HSE06 relaxed it at that spin, aiming at forces under 0.05 eV/Å. Each method was then made self-consistent at that one structure and spin, from HSE06's orbitals. The contact term includes VASP's perturbative term for the core's polarisation at O, which VASP finds with a GGA's potential in every method. It leaves out the frozen core's polarisation at Ge, Hf and Y. No quadrupole coupling is given for Hf, as the field gradient there depends too much on the PAW file or on spin–orbit coupling. The calculation is scalar-relativistic, with no spin–orbit coupling, and so has no g shift and no orbital term. It has no vibrations either. Nuclear spins, moments and abundances are from EasySpin's table, after Stone (IAEA INDC(NDS)-0658 and 0650).", "lab_check": "For nuclei other than transition-metal guests' own, the method passed its check against 73 measured couplings of 45 centres: HSE06's median error in a coupling's size was 7%, with 65 within 30%. DD-PBE0's was 7%, r²SCAN's 10% and PBEsol's 19%. HSE06's median error in 16 measured quadrupole couplings' sizes was 8%, and 58 of 71 centres had the point group of their source's model. Signs weren't checked, and many of the measured values were read from abstracts or from others' tables. Another 8 measured centres have no finished calculation.", "known_error": "In tests in HSE06 on a few centres, the largest coupling of the atom with the most spin changed by up to 7% in a cell twice as large (5 centres, in SiC, AlN, Si₃N₄ and HfO₂), by up to 3% with a higher cutoff and finer grids (9 centres), and by under 1% when relaxed further (10). In the first two of those tests, weaker couplings changed by up to 11% and 6%. All of those were at the Γ point. For five more centres in smaller cells of InGaZnO₄, In₂O₃ and ZnO, three of them at a mean-value point, the higher cutoff and finer grids changed none by over 4%. In narrower gaps the spin reaches further, and the errors are larger: for Se⁺ in Si, in PBEsol, 512 sites on a mesh changed the nearest Si's coupling by about 20%, and a weaker one by over a factor of two. Each PAW file was tested on a few small radicals or free ions, against all-electron X2C in PySCF in the same functional, with the coupling's operator by our own code. Each isotope below has VASP's error in a for the worst test with s-like spin, and for the worst with pure p or d spin, whose a comes from polarisation alone, where there was such a test. Those errors are percentages of the all-electron HSE06 value, and a positive one lies on the side away from zero. With p or d spin, much of r²SCAN's and PBEsol's difference from HSE06 in a is this error in the core's treatment, so b and the atoms' spins compare the functionals more fairly. The field gradients weren't tested in that way. Quadrupole couplings of B, Zn, Ga, Ge and In may be somewhat off. Searching 61 defects again, with three times the random moves, found a lower state at 7 of their 183 stable charges (4%).", "definitions": "Couplings are for H = S·A·I, with the state's whole spin S, and include the sign of the isotope's magnetic moment. The isotropic part a is the contact term. The axial part b is half of the dipolar principal value of largest size, so an axial tensor has a + 2b along its axis and a − b across it. At g = 2, 28.0 MHz splits a line by 1 mT. Vzz is the electric field gradient's principal value of largest size, and η is |Vxx − Vyy|/|Vzz|. In the methods other than HSE06, b and Vzz are from the principal values whose axes lie nearest to HSE06's. An atom's spin is the net spin, in electrons, of all the space that is nearer to it than to any other atom, so a vacancy's is shared among its neighbours. The parts by angular momentum are those within its PAW sphere, which misses much of a diffuse orbital and can take in some of a neighbour's. Places are in Å from the defect's middle. They and the axes are in the Cartesian frame of the primitive cell below. A small v is a vacancy.", "structure_in_HSE06": {"in_words": "One Hf lies on a 6-fold site of Y, with 6 O at 1.97 to 2.22 Å. One Ge lies 0.87 Å from a 6-fold site of Y, with 2 O at 1.91 to 1.95 Å. Those two atoms are 3.86 Å apart.", "atoms_as_element_x_y_z_spin": ["Hf -1.51 -0.24 1.18 0.00", "Ge 1.51 0.24 -1.18 0.54", "O 2.54 0.75 -2.71 0.05", "O 2.49 -1.26 -0.41 0.05", "O -0.38 1.29 0.68 0.00", "O -0.71 -1.72 0.00 0.03", "O -2.84 0.65 -0.22 0.00", "O -0.17 -1.15 2.61 0.00", "O -2.93 -1.56 2.17 0.00", "O -2.52 1.18 2.55 0.00", "O -0.54 1.48 -2.90 0.02"]}, "spin_on_all_atoms_by_element": {"HSE06": {"Ge": 0.54, "Hf": 0.0, "O": 0.29, "Y": 0.17}, "DD-PBE0": {"Ge": 0.55, "Hf": 0.0, "O": 0.29, "Y": 0.17}, "r²SCAN": {"Ge": 0.53, "Hf": 0.0, "O": 0.3, "Y": 0.17}, "PBEsol": {"Ge": 0.49, "Hf": 0.0, "O": 0.31, "Y": 0.2}}, "isotopes": {"⁷³Ge": {"I": "9/2", "γ/2π_MHz/T": -1.49, "Q_barn": -0.19, "natural_abundance_percent": 7.73, "tests_on_radicals": {"with s-like spin": {"all_electron_a_in_HSE06_MHz": -209, "VASP's_error_percent": {"HSE06": -3, "r²SCAN": -4, "PBEsol": 0}}, "with pure p spin": {"all_electron_a_in_HSE06_MHz": -60.2, "VASP's_error_percent": {"HSE06": -12, "r²SCAN": -18, "PBEsol": 1}}, "VASP's_error_in_b_in_HSE06_percent": -1}}, "¹⁷⁷Hf": {"I": "7/2", "γ/2π_MHz/T": 1.728, "Q_barn": 3.37, "natural_abundance_percent": 18.6, "tests_on_radicals": {"with pure d spin": "none", "with s-like spin": {"all_electron_a_in_HSE06_MHz": 511, "VASP's_error_percent": {"HSE06": 10, "r²SCAN": 10, "PBEsol": 12}}, "VASP's_error_in_b_in_HSE06_percent": -7}}, "¹⁷O": {"I": "5/2", "γ/2π_MHz/T": -5.774, "Q_barn": -0.0256, "natural_abundance_percent": 0.038, "tests_on_radicals": {"with s-like spin": {"all_electron_a_in_HSE06_MHz": -275, "VASP's_error_percent": {"HSE06": 3, "r²SCAN": 15, "PBEsol": 6}}, "with pure p spin": {"all_electron_a_in_HSE06_MHz": -58.8, "VASP's_error_percent": {"HSE06": 5, "r²SCAN": 69, "PBEsol": 19}}, "VASP's_error_in_b_in_HSE06_percent": 2}}, "⁸⁹Y": {"I": "1/2", "γ/2π_MHz/T": -2.095, "natural_abundance_percent": 100.0, "tests_on_radicals": {"with pure d spin": "none", "with s-like spin": {"all_electron_a_in_HSE06_MHz": -782, "VASP's_error_percent": {"HSE06": 3, "r²SCAN": 4, "PBEsol": 3}}, "VASP's_error_in_b_in_HSE06_percent": 8}}}, "about_the_shells": "No symmetry was imposed on the runs. The approximate point group has those of the crystal's operations that keep the nearby atoms within 0.07 Å (0.2 Å in a flexible network, if its bonds match), and the main spins and their couplings within 15%, in HSE06 or on a mesh if one was run. Spins and tensors are averaged over it, since the supercell and its k-point often have less symmetry than the defect. Where they split like nuclei by more than that, the group found is too low. A shell is the nuclei of one element that lie about as far from the defect's middle and whose principal values match within about 5% of the largest, by symmetry or by chance. Its values are their mean, and its place, neighbours and axis are those of one of them. Only the defect's own atoms, those with the most spin and the most strongly coupled are given, and none that lies nearly as close to the defect's image in the next cell. The values are for one frozen structure, whose spin can be gathered on fewer atoms than ESR finds. A real centre that hops or tunnels between like distortions shows their average, and one on another of the host's sites may differ.", "approximate_point_group": "C1", "shells": [{"nucleus": "⁷³Ge", "count": 1, "role": "the defect's own and the one with the most spin in HSE06", "place_Å": "1.51 0.24 -1.18", "neighbours": "2 O at 1.91 to 1.95 Å", "spin_on_each_atom": {"HSE06": 0.544, "DD-PBE0": 0.545, "r²SCAN": 0.534, "PBEsol": 0.495}, "spin_in_its_sphere_in_HSE06": {"s": 0.025, "p": 0.258, "d": 0.002}, "isotropic_a_MHz": {"HSE06": -51.9, "DD-PBE0": -51.8, "r²SCAN": -58.0, "PBEsol": -57.0}, "axial_b_MHz": {"HSE06": -29.1, "DD-PBE0": -29.2, "r²SCAN": -29.6, "PBEsol": -26.3}, "principal_values_in_HSE06_MHz": [-110, -24.1, -21.5], "axis_of_b_in_HSE06": "0.67 0.58 0.47", "quadrupole_coupling_eQVzz/h_MHz": {"HSE06": 47.3, "DD-PBE0": 47.8, "r²SCAN": 48.3, "PBEsol": 36.9}, "η_in_HSE06": 0.83}, {"nucleus": "¹⁷⁷Hf", "count": 1, "role": "the defect's own", "place_Å": "-1.51 -0.24 1.18", "from_the_nearest_atom_with_the_most_spin_Å": 3.86, "neighbours": "6 O at 1.97 to 2.22 Å", "spin_on_each_atom": {"HSE06": -0.001, "DD-PBE0": -0.001, "r²SCAN": -0.001, "PBEsol": -0.001}, "spin_in_its_sphere_in_HSE06": {"d": -0.001}, "isotropic_a_MHz": {"HSE06": -0.79, "DD-PBE0": -0.8, "r²SCAN": -0.71, "PBEsol": -0.63}, "axial_b_MHz": {"HSE06": 0.06, "DD-PBE0": 0.06, "r²SCAN": 0.07, "PBEsol": 0.07}, "principal_values_in_HSE06_MHz": [-0.87, -0.82, -0.67], "axis_of_b_in_HSE06": "0.27 0.85 0.45"}, {"nucleus": "¹⁷O", "count": 1, "place_Å": "2.49 -1.26 -0.41", "from_the_nearest_atom_with_the_most_spin_Å": 1.95, "neighbours": "1 Ge at 1.95 Å and 3 Y at 2.26 to 2.37 Å", "spin_on_each_atom": {"HSE06": 0.052, "DD-PBE0": 0.052, "r²SCAN": 0.055, "PBEsol": 0.052}, "spin_in_its_sphere_in_HSE06": {"s": 0.001, "p": 0.027}, "isotropic_a_MHz": {"HSE06": -5.23, "DD-PBE0": -5.47, "r²SCAN": -12.3, "PBEsol": -1.98}, "core's_part_of_a_in_HSE06_MHz": 4.84, "axial_b_MHz": {"HSE06": -6.78, "DD-PBE0": -6.84, "r²SCAN": -6.81, "PBEsol": -6.55}, "principal_values_in_HSE06_MHz": [-18.8, 1.62, 1.48], "axis_of_b_in_HSE06": "0.69 0.50 0.53", "quadrupole_coupling_eQVzz/h_MHz": {"HSE06": -2.8, "DD-PBE0": -2.78, "r²SCAN": -2.78, "PBEsol": -2.65}, "η_in_HSE06": 0.18}, {"nucleus": "¹⁷O", "count": 1, "place_Å": "-0.71 -1.72 0.00", "from_the_nearest_atom_with_the_most_spin_Å": 3.18, "neighbours": "1 Hf at 2.05 Å and 2 Y at 2.26 to 2.27 Å", "spin_on_each_atom": {"HSE06": 0.025, "DD-PBE0": 0.025, "r²SCAN": 0.025, "PBEsol": 0.025}, "spin_in_its_sphere_in_HSE06": {"s": 0.001, "p": 0.012}, "isotropic_a_MHz": {"HSE06": -11.7, "DD-PBE0": -11.8, "r²SCAN": -13.0, "PBEsol": -10.2}, "core's_part_of_a_in_HSE06_MHz": 1.91, "axial_b_MHz": {"HSE06": -2.56, "DD-PBE0": -2.58, "r²SCAN": -2.81, "PBEsol": -2.5}, "principal_values_in_HSE06_MHz": [-16.8, -9.17, -9.07], "axis_of_b_in_HSE06": "0.56 0.62 -0.56", "quadrupole_coupling_eQVzz/h_MHz": {"HSE06": 0.97, "DD-PBE0": 0.97, "r²SCAN": 0.91, "PBEsol": 0.84}, "η_in_HSE06": 0.92}, {"nucleus": "¹⁷O", "count": 1, "place_Å": "-0.17 -1.76 -3.34", "from_the_nearest_atom_with_the_most_spin_Å": 3.39, "neighbours": "3 Y at 2.14 to 2.21 Å", "spin_on_each_atom": {"HSE06": 0.026, "DD-PBE0": 0.026, "r²SCAN": 0.027, "PBEsol": 0.025}, "spin_in_its_sphere_in_HSE06": {"s": 0.001, "p": 0.009}, "isotropic_a_MHz": {"HSE06": -11.9, "DD-PBE0": -12.0, "r²SCAN": -13.9, "PBEsol": -10.5}, "core's_part_of_a_in_HSE06_MHz": 1.39, "axial_b_MHz": {"HSE06": -2.02, "DD-PBE0": -2.04, "r²SCAN": -2.32, "PBEsol": -1.8}, "principal_values_in_HSE06_MHz": [-15.9, -9.92, -9.87], "axis_of_b_in_HSE06": "0.43 0.60 0.68", "quadrupole_coupling_eQVzz/h_MHz": {"HSE06": 1.24, "DD-PBE0": 1.27, "r²SCAN": 1.4, "PBEsol": 1.31}, "η_in_HSE06": 0.93}, {"nucleus": "¹⁷O", "count": 1, "place_Å": "-0.54 1.48 -2.90", "from_the_nearest_atom_with_the_most_spin_Å": 2.95, "neighbours": "3 Y at 2.18 to 2.24 Å", "spin_on_each_atom": {"HSE06": 0.023, "DD-PBE0": 0.023, "r²SCAN": 0.023, "PBEsol": 0.024}, "spin_in_its_sphere_in_HSE06": {"s": 0.001, "p": 0.012}, "isotropic_a_MHz": {"HSE06": -9.85, "DD-PBE0": -9.95, "r²SCAN": -11.0, "PBEsol": -8.7}, "core's_part_of_a_in_HSE06_MHz": 1.89, "axial_b_MHz": {"HSE06": -2.73, "DD-PBE0": -2.75, "r²SCAN": -2.98, "PBEsol": -2.59}, "principal_values_in_HSE06_MHz": [-15.3, -7.28, -6.95], "axis_of_b_in_HSE06": "-0.39 0.81 -0.44", "quadrupole_coupling_eQVzz/h_MHz": {"HSE06": -0.94, "DD-PBE0": -0.95, "r²SCAN": -0.95, "PBEsol": -0.85}, "η_in_HSE06": 0.22}, {"nucleus": "⁸⁹Y", "count": 1, "place_Å": "1.22 2.73 1.15", "from_the_nearest_atom_with_the_most_spin_Å": 3.42, "neighbours": "6 O at 2.20 to 2.35 Å", "spin_on_each_atom": {"HSE06": 0.055, "DD-PBE0": 0.055, "r²SCAN": 0.054, "PBEsol": 0.059}, "spin_in_its_sphere_in_HSE06": {"s": 0.002, "p": 0.011, "d": 0.027, "f": 0.002}, "isotropic_a_MHz": {"HSE06": -9.29, "DD-PBE0": -9.44, "r²SCAN": -8.39, "PBEsol": -9.93}, "axial_b_MHz": {"HSE06": -1.63, "DD-PBE0": -1.65, "r²SCAN": -1.83, "PBEsol": -1.68}, "principal_values_in_HSE06_MHz": [-12.5, -7.85, -7.47], "axis_of_b_in_HSE06": "-0.35 0.58 0.74"}, {"nucleus": "⁸⁹Y", "count": 1, "place_Å": "3.83 -0.16 1.13", "from_the_nearest_atom_with_the_most_spin_Å": 3.3, "neighbours": "6 O at 2.27 to 2.33 Å", "spin_on_each_atom": {"HSE06": 0.055, "DD-PBE0": 0.054, "r²SCAN": 0.056, "PBEsol": 0.065}, "spin_in_its_sphere_in_HSE06": {"s": 0.001, "p": 0.005, "d": 0.037, "f": 0.003}, "isotropic_a_MHz": {"HSE06": -0.83, "DD-PBE0": -0.81, "r²SCAN": 0.92, "PBEsol": -3.02}, "axial_b_MHz": {"HSE06": -0.8, "DD-PBE0": -0.81, "r²SCAN": -0.76, "PBEsol": -0.82}, "principal_values_in_HSE06_MHz": [-2.43, -0.3, 0.24], "axis_of_b_in_HSE06": "-0.41 0.85 -0.32"}], "agreement_between_methods": {"about": "Each is against HSE06. The overlap is 1 − Σ|s − s′|/Σ(|s| + |s′|) over all atoms, and is 1 where their spins are the same. The counts and the mean are over the shells above that have a principal value of 5 MHz or more in HSE06, and the mean is of the changes' sizes, in the principal value whose axis lies nearest to that of HSE06's largest. DD-PBE0 has nearly HSE06's share of exact exchange in this host, so their agreement is little test.", "DD-PBE0": {"overlap_of_the_atoms'_spins": 1.0, "shells_with_the_same_sign_of_a": "6 of 6", "same_strongest_shell": true, "mean_change_in_the_largest_principal_value_percent": 1}, "r²SCAN": {"overlap_of_the_atoms'_spins": 0.99, "shells_with_the_same_sign_of_a": "6 of 6", "same_strongest_shell": true, "mean_change_in_the_largest_principal_value_percent": 14}, "PBEsol": {"overlap_of_the_atoms'_spins": 0.95, "shells_with_the_same_sign_of_a": "6 of 6", "same_strongest_shell": true, "mean_change_in_the_largest_principal_value_percent": 9}}, "host_crystal": {"space_group": "Ia-3", "primitive_cell_Å": ["5.3045 5.3045 5.3045", "5.3045 -5.3045 -5.3045", "-5.3045 5.3045 -5.3045"], "supercell_matrix": [[-1, 1, 0], [0, -1, 1], [1, 2, 1]], "nearest_image_Å": 15}, "run_times": ["a rough start in PBEsol or PBEsol+U, an HSE06 relaxation, and the couplings in HSE06 and then in the three other methods, in VASP (160 atoms): 5,966 s on 32 vCPUs (AMD EPYC)."]}